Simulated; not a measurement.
{"formula": "FeTe", "space_group": "P4/nmm", "property": "relaxed structure and ground state", "method": {"name": "vdW-DF-cx", "program": "VASP 6.6.1", "in_general": "The crystal is relaxed with density functional theory in VASP, a plane-wave PAW code, using vdW-DF-cx, a nonlocal van der Waals functional, with spin. DFT starts from a learned potential's guess (PET-MAD or PET-OMat) where that lies near the starting structure, and from the starting structure too where the guess goes far. A few collinear magnetic orders are tried wherever a moment survives, and the relaxation keeps the starting symmetry unless such an order lowers it. All this is at 0 K, for perfectly ordered crystals, without zero-point energy, spin–orbit coupling or a Hubbard U. VASP gives the energies, forces and stresses, and our own optimiser moves the atoms and the cell, with the stress corrected for the finite cutoff.", "caveats": ["This functional's exchange is a GGA's, which makes a magnetic insulator's gap far too narrow, or closes it. In our test rev-vdW-DF2 gave NiCl₂ 1.0 eV, where HSE06 gave 4.2.", "The ground state's runs didn't search the filling of the open d or f shell, so a state of lower energy, perhaps with a gap, may have been missed.", "Real crystals have extra Fe between the layers, as in Fe₁.₀₅Te. It is left out here."]}, "notes": ["This functional's exchange is a GGA's, which makes a magnetic insulator's gap far too narrow, or closes it. In our test rev-vdW-DF2 gave NiCl₂ 1.0 eV, where HSE06 gave 4.2."], "caution": "Some of these results are doubtful; see the notes after them.", "values": {"volume_Å3_per_atom": 20.54, "density_g_per_cm3": 7.41, "formation_energy_eV_per_atom": -0.026, "band_gap_eV": 0.0, "magnetic_order": "ferromagnetic", "net_spin_moment_μB_per_formula_unit": 2.07, "largest_atomic_spin_moment_μB": 2.09}, "structure": {"origin_choice": 2, "cell": {"a": 3.594, "c": 6.363}, "sites": [["Fe", "2a", 0.75, 0.25, 0], ["Te", "2c", 0.25, 0.25, 0.289]], "relaxed_in": "vdW-DF-cx", "starting_structure": "a calculated one from the Materials Project", "before_relaxation": {"space_group": "P4/nmm", "origin_choice": 2, "cell": {"a": 3.656, "c": 6.515}, "sites": [["Fe", "2a", 0.75, 0.25, 0], ["Te", "2c", 0.25, 0.25, 0.2797]]}}, "notes_on_the_results": {"notes": ["Relaxed FeTe: space group P4/nmm, 4 atoms in the primitive cell, 20.54 Å³ per atom, 7.41 g/cm³", "Neighbours: Fe has 4 Fe at 2.54 Å and 4 Te at 2.57 Å. Te has 4 Fe at 2.57 Å.", "The strongest bonds, judged by their lengths, form layers, and the shortest contact between those is Te–Te at 3.70 Å.", "Formation energy: −0.026 eV per atom, from ferromagnetic bcc Fe (space group Im-3m) and trigonal Te (space group P3_121).", "Magnetism: undecided, since the lowest states are too close to rank with confidence. One has opposed spins and no net moment, and the results here are for another, which is ferromagnetic, with a net moment of 2.07 μB per formula unit (μ₀M = 0.587 T). The moments within atomic spheres, whose radii are about 0.4 of each atom's shortest bond and so grow with it, are Fe 2.09, Te −0.05 μB.", "This is the lowest state found from 17 collinear starts. On the structure relaxed from parallel spins, rougher runs with fewer k-points give the states these energies in meV per Fe, by the share of Fe–Fe pairs that are opposed: parallel, 0; none at 2.54 Å and half at 6.37 Å, +14.5; none at 2.54 Å and all at 6.37 Å, +38; half at 2.54 Å and all at 6.37 Å, +48; all at 2.54 Å and all at 6.37 Å, +200. With each relaxed and with the full k-points, the best other state (half at 2.54 Å and none at 6.37 Å) lies 0.4 meV per Fe higher. The best other state turns over less often than the simplest orders do, as with two layers up and two down, or unevenly, as with one spin in four. The lowest of those simplest orders lies at +34 meV per Fe with the full k-points. The list leaves out further states, from +55 up.", "Band gap (vdW-DF-cx): none, so it is a metal. The density of states at the Fermi level, averaged over about 0.1 eV, is 0.73 per eV per atom. Its spin polarisation is 14%, in favour of the majority spin."]}, "run_times": {"this_calculation": ["VASP, vdW-DF-cx single point, 20 runs (light settings): from 23 s (4 atoms, 294 k-points) to 2.6 min (8 atoms, 192 k-points, spin-polarised) on 16 vCPUs, summing to 25 min.", "VASP, vdW-DF-cx single point, 3 runs (16 atoms, spin-polarised, light settings): from 4.3 min (98 k-points) to 4.6 min (128 k-points) on 32 vCPUs (AMD EPYC), summing to 13 min.", "The learned potential PET-OMat, finite-difference Hessian to precondition DFT's relaxation, 10 runs: from 12 s (4 atoms) to 20 s (8 atoms) on 4 vCPUs (AMD EPYC), summing to 2.5 min.", "VASP, vdW-DF-cx relaxation, 8 runs: from 2.3 min (4 atoms, 216 k-points, 6 steps) to 22 min (8 atoms, 256 k-points, spin-polarised, 3 steps) on 16 vCPUs (AMD EPYC), summing to 83 min.", "VASP, vdW-DF-cx relaxation, 2 runs (16 atoms, spin-polarised): 17 min (54 k-points, 6 steps) and 20 min (128 k-points, 3 steps) on 32 vCPUs (AMD EPYC).", "VASP, vdW-DF-cx single point with band energies (4 atoms, 1,440 k-points, bands at 148 k-points, spin-polarised): 5.8 min on 16 vCPUs (AMD EPYC).", "Together these used 57 vCPU-hours."]}}